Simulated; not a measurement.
{"subject": "Diffusion of one Ge adatom on Co(10-10)", "series": ["Adatoms on Co(10-10), in which the adatom changes", "Ge adatoms on metals' hcp (10-10) faces, in which the substrate's metal changes"], "substrate": "The cell has Co₆₄ and one adatom, in 10.06 × 8.18 Å at 90°, and is 23.1 Å high. It was cut from the hcp crystal (a = 2.516 Å in RPBE, and r²SCAN+rVV10's c/a of 1.626), with close-packed rows along x, and its lowest 24 atoms are held. In RPBE the slab's moments of over 0.3 μB are all parallel. The clean slab was relaxed in each semilocal method, also from one random shake, which found nothing lower by over 0.02 eV. No other reconstruction was tried, whatever the real face does.", "method": {"RPBE": "Plane-wave PAW in the DFT code, with a cutoff of 420 eV (the middle of a smooth one), 3 × 4 k-points shifted off Γ, Gaussian smearing of 0.15 eV extrapolated to zero, and a dipole correction. Spin is collinear, with a free moment. Each site and saddle is converged to 0.03 eV/Å on DFT's own forces, and each saddle's DFT curvature along its path is negative or nearly zero, unless a doubt says otherwise. Forces had an SCF tolerance of 1e-6 eV an atom, which is looser than the default. Each energy had the default, and the program's search for lower electronic states. In a magnetic slab that search keeps the order of the slab's moments.", "r²SCAN+rVV10": "Converged in the same way at its own lattice constant (-2.1%), with a cutoff of 510 eV. Its points began at RPBE's, and it had no search of its own for other sites or paths.", "search": "The learned potential PET-OMat-S v1.0.0, corrected to this case's 20 RPBE points, proposed the structures. From 8 unlike places it found 1 site and traced 2 paths between sites, and 1 exchange with one surface atom, of which DFT followed the lowest if it came within about 0.6 eV of the hops. Every energy here is DFT's, but which sites a saddle joins, and the stability of each point in other directions, rest on that corrected potential.", "left_out": "The energies have no zero-point or thermal part, and no spin–orbit coupling. The cell is neutral, and the surface has no defects but those named."}, "known_errors": ["Against 87 measured barriers on flat faces, mostly of metals, r²SCAN+rVV10's median error is 26% (0.08 eV), more often too high than too low, which misses our mark of 20%. Between cases that share an adatom or a substrate and differ by over 0.1 eV, it has the right order in 169 of 186 pairs, with a mean error of 47% of the mean difference. The measurements have errors too, and those of different laboratories sometimes differ severalfold. On the 67 that all three have, the median errors are 25% in r²SCAN+rVV10, 26% in PBEsol and 19% in RPBE.", "Against 26 measured adsorption energies of metal atoms, nearly all on metals, r²SCAN+rVV10's median error is 26% (0.53 eV; always guessing the measured median gives 15%), and it binds too strongly in 21. That misses our mark of 10%.", "A harder search from other starts, begun on another potential, was made for 24 random cases of this sort. It changed none of 31 barriers by over 0.03 eV, and 2 more had a value in only one of the searches. Rearranged structures are only met by chance, and it met one over 0.1 eV below the usual search's lowest in 1 of those cases. In one its lowest site was 1.6 eV (20%) higher.", "In 15 random cases on flat metals, two more layers with a finer k-mesh and more vacuum changed barriers by a mean of 0.01 eV (2% of their mean size) and at most 0.03 eV, and adsorption energies by a mean of 0.04 eV (1% or less of their mean size) and at most 0.14 eV. In 1 case the larger cell gave no barrier. In one more the two cells' lowest sites were unlike structures, 2.8 eV apart.", "In 11 random cases on flat metals, a wider cell changed barriers by a mean of 0.01 eV (3% of their mean size) and at most 0.07 eV, and adsorption energies by a mean of 0.04 eV (1% of their mean size) and at most 0.11 eV. In one more the two cells' lowest sites were unlike structures, 1.1 eV apart."], "meanings": "An adsorption energy is from the clean slab and the free atom, and is negative where the atom binds. A barrier for hopping is the highest saddle on the lowest route that was found from the adatom's lowest site to a copy of it, less that site's energy. A structure counts as rearranged, and not as a site, if an atom of the slab has left its place, or if the adatom lies over 2 Å below where it would touch the slab from above (by covalent radii). In an exchange the adatom takes a surface atom's place, and that atom becomes the adatom. Its barrier also counts from the lowest site.", "energies_eV": {"barrier for hopping, in the easiest direction": {"RPBE": 0.275, "r²SCAN+rVV10": 0.185}, "barrier for hopping, in any other direction": {"RPBE": 0.822, "r²SCAN+rVV10": 0.921}, "barrier for exchange with a surface atom": {"RPBE": 1.147, "r²SCAN+rVV10": 1.031}, "adsorption energy": {"RPBE": -4.315, "r²SCAN+rVV10": -4.942}}, "rates_per_second": {"about": "At 25, 100, 250 and 400 °C, for crossing one copy of that saddle from the site that its barrier counts from, by transition-state theory with no tunnelling or recrossing. Every method takes RPBE's prefactors, which treat the adatom alone, on a held slab, as a quantum harmonic oscillator. The prefactors haven't been checked against measurements, and an error of 0.1 eV in a barrier changes a rate 49-fold at 25 °C and 5.6-fold at 400 °C.", "hopping, in the easiest direction": {"prefactor": "4.7e12, 4.7e12, 4.7e12, 4.7e12 (from vibrations of 2.3, 3.4 and 5.0 THz at the site, and 1.5 and 5.4 THz across the saddle)", "RPBE": "1.1e8, 9.1e8, 1.1e10, 4.1e10", "r²SCAN+rVV10": "3.5e9, 1.5e10, 7.8e10, 1.9e11"}, "hopping, in any other direction": {"prefactor": "2.2e12, 2.2e12, 2.2e12, 2.2e12 (from vibrations of 2.3, 3.4 and 5.0 THz at the site, and 3.0 and 5.7 THz across the saddle)", "RPBE": "2.9e-2, 1.8e1, 2.7e4, 1.6e6", "r²SCAN+rVV10": "6.1e-4, 8.2e-1, 3.0e3, 2.9e5"}, "exchange with a surface atom": {"prefactor": "4.7e12, 4.7e12, 4.7e12, 4.7e12 (assumed to be that for hopping in the easiest direction, so these rates may be tenfold off or more)", "RPBE": "1.9e-7, 1.5e-3, 4.2e1, 1.2e4", "r²SCAN+rVV10": "1.8e-5, 5.6e-2, 5.5e2, 9.0e4"}}, "routes_in_RPBE": {"barrier for hopping, in the easiest direction": "The route runs along the close-packed rows. On the corrected potential the route has 1 move, of 2.5 Å, and advances by (-2.5, 0.0) Å.", "barrier for hopping, in any other direction": "The route runs across the close-packed rows. On the corrected potential the route has 1 move, of 4.1 Å, and advances by (0.0, 4.1) Å.", "barrier for exchange with a surface atom": "On the corrected potential the Co atom that is pushed out ends 4.3 Å from where the adatom was, across the close-packed rows."}, "sites_and_saddles_in_RPBE": {"lowest site": {"place": "a long bridge, in the trough", "nearest_neighbours_A": "4 Co at 2.46", "height_over_the_clean_slab's_outermost_atom_A": 1.43, "most_displaced_atom_of_the_slab": "Co, by 0.06 Å", "adatom's_Bader_charge_e": 0.04, "adatom's_Hirshfeld_moment_muB_along_the_top_layer's": -0.2, "change_in_the_work_function_eV": 0.04, "atoms_around_the_adatom_A": "Ge 0.00 0.00 0.00; Co 1.31 0.00 -2.08; Co -1.31 0.00 -2.08; Co 0.00 -2.04 -1.39; Co 0.00 2.04 -1.39; Co 2.51 -2.04 -1.41; Co 2.51 2.05 -1.41; Co -2.52 -2.05 -1.41; Co -2.52 2.05 -1.41"}, "saddle of the hop in the easiest direction": {"energy_over_the_lowest_site_eV": 0.275, "place": "a hollow of the trough", "nearest_neighbours_A": "1 Co at 2.30, 1 Co at 2.73, 2 Co at 2.74, 1 Co at 2.75", "height_over_the_clean_slab's_outermost_atom_A": 1.47, "most_displaced_atom_of_the_slab": "Co, by 0.20 Å", "adatom's_Bader_charge_e": 0.02, "adatom's_Hirshfeld_moment_muB_along_the_top_layer's": -0.21, "change_in_the_work_function_eV": 0.07, "adatom's_rough_share_of_the_motion_along_the_path": 0.93, "atoms_around_the_adatom_A": "Ge 0.00 0.00 0.00; Co 0.00 -0.01 -2.30; Co -1.24 1.99 -1.41; Co 1.24 1.99 -1.41; Co -1.24 -2.01 -1.41; Co 1.24 -2.00 -1.41; Co -2.51 -0.01 -2.08; Co 2.51 -0.01 -2.08; Co 0.00 2.06 -3.56; Co 0.00 -2.08 -3.56"}, "saddle of the hop in another direction": {"energy_over_the_lowest_site_eV": 0.822, "place": "a short bridge, on a row", "nearest_neighbours_A": "2 Co at 2.31", "height_over_the_clean_slab's_outermost_atom_A": 1.91, "most_displaced_atom_of_the_slab": "Co, by 0.05 Å", "adatom's_Bader_charge_e": 0.17, "adatom's_Hirshfeld_moment_muB_along_the_top_layer's": -0.27, "change_in_the_work_function_eV": -0.03, "adatom's_rough_share_of_the_motion_along_the_path": 0.96, "atoms_around_the_adatom_A": "Ge 0.00 0.00 0.00; Co -1.30 0.00 -1.91; Co 1.31 0.00 -1.91; Co 0.00 2.04 -2.50; Co 0.00 -2.04 -2.50; Co 0.00 0.00 -4.01; Co -2.51 2.04 -2.54; Co 2.52 2.04 -2.54; Co -2.51 -2.05 -2.54; Co 2.52 -2.05 -2.54"}, "saddle of the exchange": {"energy_over_the_lowest_site_eV": 1.147, "nearest_neighbours_A": "1 Co at 2.34, 2 Co at 2.38", "height_over_the_clean_slab's_outermost_atom_A": 1.15, "most_displaced_atom_of_the_slab": "Co, by 1.28 Å, with its neighbours 2 Co at 2.28, 1 Ge at 2.34, 2 Co at 2.68 Å", "adatom's_Bader_charge_e": -0.03, "adatom's_Hirshfeld_moment_muB_along_the_top_layer's": -0.11, "change_in_the_work_function_eV": -0.12, "adatom's_rough_share_of_the_motion_along_the_path": 0.36, "atoms_around_the_adatom_A": "Ge 0.00 0.00 0.00; Co 0.00 -2.32 -0.33; Co 1.32 0.78 -1.82; Co -1.32 0.77 -1.82; Co 2.38 -1.33 -1.08; Co -2.38 -1.33 -1.08; Co 0.00 2.75 -1.11; Co 1.25 -1.36 -3.19; Co -1.25 -1.36 -3.19; Co 2.53 2.76 -1.15; Co -2.53 2.76 -1.15; Co 0.00 0.69 -3.95; Co -1.31 -3.45 -1.82; Co 1.31 -3.45 -1.82"}, "end of the exchange": {"nearest_neighbours_A": "2 Co at 2.50, 1 Co at 2.53, 2 Co at 2.54, 2 Co at 2.66, 2 Co at 2.68", "height_over_the_clean_slab's_outermost_atom_A": 0.26, "most_displaced_atom_of_the_slab": "Co, by 2.55 Å, with its neighbours 3 Co at 2.30, 1 Ge at 2.53 Å", "place": "in the place of the atom that it pushed out", "adatom's_Bader_charge_e": -0.14, "adatom's_Hirshfeld_moment_muB_along_the_top_layer's": -0.09, "change_in_the_work_function_eV": -0.31, "atoms_around_the_adatom_A": "Ge 0.00 0.00 0.00; Co 1.28 1.95 -0.88; Co -1.28 1.95 -0.88; Co 0.00 -2.33 0.99; Co 2.53 -0.10 -0.22; Co -2.53 -0.10 -0.22; Co 1.26 -0.12 -2.34; Co -1.26 -0.12 -2.34; Co -1.32 -2.16 -0.88; Co 1.32 -2.16 -0.88; Co 0.00 1.94 -3.06; Co 0.00 -2.15 -3.07; Co 0.00 3.91 -0.25"}}, "clean_surface": {"work_function_eV": {"RPBE": 4.54, "r²SCAN+rVV10": 4.82}, "top_layer's_d_band_centre_from_the_Fermi_level_eV": {"RPBE": {"Co": -1.37}}, "largest_Hirshfeld_moment_of_an_atom_muB": {"RPBE": 1.88, "r²SCAN+rVV10": 1.96}}, "free_atom": {"moment_muB": {"RPBE": 2.0, "r²SCAN+rVV10": 2.0}}, "run_times": ["r²SCAN+rVV10 relaxation of a bulk metal in the DFT code (2 atoms): 14 s on 8 vCPUs (AMD EPYC).", "r²SCAN+rVV10 relaxation of a clean slab (64 atoms): 392 s on 16 vCPUs (AMD EPYC).", "RPBE relaxation of a bulk metal in the DFT code (2 atoms): 13 s on 8 vCPUs (AMD EPYC).", "RPBE relaxation of a clean slab, 2 runs (64 atoms): 38 to 169 s each on 16 vCPUs (AMD EPYC).", "search for sites and paths on the learned potential PET-OMat-S v1.0.0 (65 atoms): 42 s on 8 vCPUs (Intel Xeon).", "RPBE single points that steer the search in the DFT code, 4 runs (65 atoms): 12 to 18 s each on one H100.", "search for sites and paths on the learned potential PET-OMat-S v1.0.0, corrected to the DFT points so far, 2 runs (65 atoms): 156 to 286 s each on 8 vCPUs (AMD EPYC).", "RPBE points that settle a minimum, and its search for lower states, in the DFT code, 2 runs (65 atoms): 30 to 31 s each on one H100.", "RPBE points that settle a saddle, and its search for lower states, in the DFT code, 3 runs (65 atoms): 30 to 40 s each on one H100.", "RPBE single point of a clean slab, with the search for lower states, in the DFT code (64 atoms): 175 s on 16 vCPUs (AMD EPYC).", "RPBE states of a free atom in the DFT code (1 atoms): 73 s on 8 vCPUs (AMD EPYC 9755).", "RPBE single points for the adatom's vibrations in the DFT code, 3 runs (65 atoms): 28 to 45 s each on one H100.", "r²SCAN+rVV10 single point of a clean slab, with the search for lower states, in the DFT code (64 atoms): 408 s on 16 vCPUs (AMD EPYC).", "r²SCAN+rVV10 states of a free atom in the DFT code (1 atoms): 141 s on 8 vCPUs (AMD EPYC).", "r²SCAN+rVV10 points that settle a minimum, and its search for lower states, in the DFT code (65 atoms): 31 s on one H100.", "r²SCAN+rVV10 points that settle a saddle, and its search for lower states, in the DFT code, 3 runs (65 atoms): 46 to 58 s each on one H100."]}